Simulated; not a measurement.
{"formula": "Sc6Ni2Ga", "space_group": "Immm", "property": "electric field gradients and quadrupole couplings", "method": {"name": "r²SCAN", "program": "our DFT code", "known_error": "In our tests on 74 crystals, 83 quadrupole couplings of various elements lay typically 10% from the measured ones, and within 25% four times in five, though small ones can be far off."}, "notes": ["The gradients are for atoms at rest. Vzz is the tensor's principal value of largest size. A coupling is the size of eQVzz/h, for the isotope's tabulated quadrupole moment Q (Stone, IAEA, INDC(NDS)-0833, 2021). A site's number counts its element's sites in the structure's order."], "caution": "Some of these results are doubtful; see the notes after them.", "structure": {"cell": {"a": 8.741, "b": 8.801, "c": 9.174}, "sites": [["Sc", "8l", 0, 0.2975, 0.2354], ["Sc", "8m", 0.2023, 0, 0.1741], ["Sc", "8n", 0.2825, 0.3171, 0], ["Ni", "4g", 0, 0.1479, 0], ["Ni", "4i", 0, 0, 0.373], ["Ga", "2b", 0, 0.5, 0.5], ["Ga", "2d", 0.5, 0, 0.5]], "relaxed_in": "r²SCAN", "starting_structure": "a calculated one from the Alexandria database"}, "values": {"sites": {"Sc1": {"Vzz_1e21_V_per_m2": 1.95, "asymmetry": 0.86, "isotope": "45Sc", "quadrupole_coupling_size_MHz": 10.4, "highest_NQR_line_MHz": 2.04}, "Sc2": {"Vzz_1e21_V_per_m2": 0.38, "asymmetry": 0.86, "isotope": "45Sc", "quadrupole_coupling_size_MHz": 2.03, "highest_NQR_line_MHz": 0.4}, "Sc3": {"Vzz_1e21_V_per_m2": -3.89, "asymmetry": 0.3, "isotope": "45Sc", "quadrupole_coupling_size_MHz": 20.7, "highest_NQR_line_MHz": 4.4}, "Ni1": {"Vzz_1e21_V_per_m2": 8.92, "asymmetry": 0.59, "isotope": "61Ni", "quadrupole_coupling_size_MHz": 35.0, "highest_NQR_line_MHz": 18.5}, "Ni2": {"Vzz_1e21_V_per_m2": -4.78, "asymmetry": 0.52, "isotope": "61Ni", "quadrupole_coupling_size_MHz": 18.7, "highest_NQR_line_MHz": 9.78}, "Ga1": {"Vzz_1e21_V_per_m2": 2.9, "asymmetry": 0.78, "Vzz_axis": "along b", "isotope": "69Ga", "quadrupole_coupling_size_MHz": 12.0, "highest_NQR_line_MHz": 6.56}, "Ga2": {"Vzz_1e21_V_per_m2": 2.47, "asymmetry": 0.29, "Vzz_axis": "along b (towards a neighbouring Ni)", "isotope": "69Ga", "quadrupole_coupling_size_MHz": 10.2, "highest_NQR_line_MHz": 5.18}}}, "ground_state": {"method": "r²SCAN", "program": "our DFT code", "energy_above_hull_meV_per_atom": 3, "magnetic_order": "none"}, "notes_on_the_results": {"notes": ["By Löwdin's projections, Ga1's p orbital along the axis of Vzz holds 1.03 electrons, and the two across it 1.06 each on average; Ga2's p orbital along the axis of Vzz holds 0.95 electrons, and the two across it 1.02 each on average. These counts move charge from anions to cations, so they compare only between sites with like neighbours, and to about 0.03 electron. In our tests an imbalance of under 0.2 electron followed the gradient poorly.", "The gradient at Ni1 and Ni2 is less sure than the known error says. In our repeats of gradients over 0.3 × 10²¹ V/m² that passed our other checks, our DFT code's and VASP's sizes differed by over a quarter at 17 of 48 sites of Ni and 12 of 44 of Ir, against 4% of all others.", "At Sc1, Sc2, Sc3, Ni1 and Ni2, a coarser mesh of k-points may change the gradient by up to a quarter, or by 0.04 × 10²¹ V/m² where it is small.", "Where the asymmetry is near 1, Vzz's sign and axis say little."]}, "run_times": {"this_property": ["Our DFT code, r²SCAN single point with electric field gradients, 2 runs (18 atoms): 16 s (256 k-points) and 26 s (500 k-points) on 16 vCPUs (AMD EPYC).", "Our DFT code, r²SCAN single point (18 atoms, 256 k-points): 28 s on 16 vCPUs (AMD EPYC).", "Together these used 19 vCPU-minutes."]}}